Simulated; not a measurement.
{"formula": "VCrFe6", "space_group": "Pm-3", "property": "magnetocrystalline anisotropy and orbital moments", "method": {"name": "r²SCAN with spin–orbit coupling, by second variation with a local stand-in for r²SCAN's exchange–correlation kernel in the spins' response", "program": "dft", "known_error": "We haven't tested its orbital moments against measurements."}, "notes": ["Orbital moments are means over a site's atoms, within atomic spheres, in second variation, and positive where parallel to the atom's spin.", "The finest k-mesh has 432 points, with 65 empty bands and a smearing of 0.1 eV.", "The remaining notes are on the crystal's structure and ground state.", "r²SCAN puts the magnetic metals Cr, Fe and Co too low in energy beside many of their compounds, so one that has been made can seem unstable, most of all where that element is among its competing phases.", "r²SCAN can give a metal moments that are too large, or that the real one lacks, and can choose the wrong order."], "values": {"anisotropy_constant_MJ_per_m3": null, "spin_magnetisation_T": 1.32, "orbital_moments_μB": {"spins along a": {"V": -0.029, "Cr": -0.026, "Fe": 0.041}}}, "structure": {"cell": {"a": 4.607}, "sites": [["V", "1a", 0, 0, 0], ["Cr", "1b", 0.5, 0.5, 0.5], ["Fe", "6f", 0.2506, 0, 0.5]], "relaxed_in": "r²SCAN", "starting_structure": "a calculated one from the Alexandria database"}, "ground_state": {"method": "r²SCAN", "program": "dft", "energy_above_hull_meV_per_atom": 101, "magnetic_order": "ferrimagnetic"}, "notes_on_the_results": {"notes": ["In the calculated order, spins are parallel out to 2.30 Å, and opposed in all of the Cr–Fe pairs at 2.57 Å and in all of the Fe–V pairs at 2.58 Å. The real crystal's pattern can be another.", "Spin–orbit coupling is added to the collinear state by second variation. In r²SCAN the spin moments within atomic spheres are V −1.60, Cr −2.55, Fe 2.68 μB.", "The crystal and its order are cubic, so to second order in the coupling no direction is favoured. The fourth-order constant that is left isn't calculated. In a metal it is usually some hundredths of a MJ/m³, but can be much more where an atom has a large orbital moment."]}, "run_times": {"this_property": ["r²SCAN single point with force-theorem magnetic anisotropy (8 atoms, 432 k-points, spin-polarised): 75 s on 4 vCPUs (Intel Xeon)."]}}